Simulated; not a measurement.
{"formula": "SiO2", "space_group": "P4_32_12", "property": "large polarons", "method": {"name": "r²SCAN, by Fröhlich's model and Feynman's solution of it, from the band masses, the Born charges and the vibrations at Γ", "program": "dft", "known_error": "In our tests on six simple semiconductors and halides, the electrons' coupling lay within 20% of the value that follows from measurements in five (listed by Devreese, arXiv:cond-mat/0004497) and was half of it in CuCl (whose measured phonon we took from memory), and holes, edges of d or f bands and compounds of Pb, Bi or Po weren't tested."}, "notes": ["Masses are in electron masses, at the polar phonons' energy from each band edge, and α is the Fröhlich coupling. The model leaves out short-range forces, which can trap a carrier whatever its α.", "The remaining notes are on the crystal's structure and ground state.", "A real form can lie above another if it is made at high pressure or temperature. DFT can also misrank two forms, as r²SCAN puts rutile above anatase, and hcp Co above bcc.", "The gap in r²SCAN is typically 20 to 30% too narrow, by our tests."], "caution": "Some of these results are doubtful; see the notes after them.", "structure": {"cell": {"a": 7.527, "c": 8.645}, "sites": [["Si", "4a", 0.085, 0.085, 0], ["Si", "8b", 0.1194, 0.6749, 0.999], ["O", "8b", 0.0576, 0.3753, 0.404], ["O", "8b", 0.1191, 0.8836, 0.4521], ["O", "8b", 0.1359, 0.2057, 0.1469]], "relaxed_in": "r²SCAN", "starting_structure": "a measured one from the Crystallography Open Database"}, "values": {"electron_frohlich_coupling": 1.96, "electron_polaron_binding_meV": 187, "electron_polaron_mass_m_e": 0.77, "hole_frohlich_coupling": null, "hole_polaron_binding_meV": null, "hole_polaron_mass_m_e": null, "mean_longitudinal_polar_phonon_meV": 93}, "ground_state": {"method": "r²SCAN", "program": "dft", "energy_above_hull_meV_per_atom": 11, "magnetic_order": "none"}, "notes_on_the_results": {"notes": ["ε∞ is 2.27 and ε₀ is 4.35, and 1/ε∞ − 1/ε₀, as a mean over directions, is 0.210. The longitudinal polar modes that screen most lie between 58 and 159 meV.", "Electrons, at Γ: the conductivity mass is 0.53, and α uses ⟨√m⟩² = 0.53. Summed over the polar modes, α is 1.96, and with a mean phonon of 93 meV the length √(ħ/2mω) is 8.7 Å. The polaron is bound by 187 meV, and its mass is 0.77.", "Holes, at X: the conductivity mass is 5.1, and α uses ⟨√m⟩² = 8.3, over 2 bands. Summed over the polar modes, α is 7.64, and with a mean phonon of 94 meV the length √(ħ/2mω) is 2.2 Å. The polaron is bound by 853 meV, and its mass is 500. With the band's anisotropy, the coupling is taken to add to the polaron's mass as α = 9.78 would in a round band. The bands' mixing, which is left out, would make the polaron heavier. By direction and band, the masses run from about 1.7 to 50 or more, so one mass stands for them only roughly. The polaron's binding and mass are unsure, since so strongly coupled a carrier may well trap itself and hop, which a large polaron's model doesn't describe. None of these numbers for the holes counts as a value, since in r²SCAN another valley, or a flat stretch of the band, lies within 0.05 eV of their edge, and the model leaves that out.", "The lowest vibration at Γ, at 13 cm⁻¹, is too near zero to tell whether the crystal would distort.", "In this method a strain lowers the structure's energy, so it is mechanically unstable, and these values are for it undistorted.", "The remaining notes are on the crystal's structure and ground state.", "The crystal lies 11 meV per atom above another structure of this formula, a measured one (COD 9005017) in space group P3_221."]}, "run_times": {"this_property": ["r²SCAN DFPT Γ-point phonons, permittivity and Born charges with their ground state (36 atoms, 3×3×3 k-mesh): 9.3 min on 16 vCPUs (AMD EPYC).", "r²SCAN single point with band energies, 2 runs (36 atoms, 3×3×3 k-mesh): 22 s (bands at 56 k-points) and 23 s (bands at 49 k-points) on 16 vCPUs (AMD EPYC).", "r²SCAN single point with band energies, 3 runs (36 atoms, 3×3×3 k-mesh): from 18 s (bands at 6 k-points) to 25 s (bands at 3 k-points) on 4 vCPUs (AMD EPYC), summing to 61 s.", "Together these used 2.7 vCPU-hours."]}}